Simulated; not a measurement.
{"material": "amorphous Al₀.₆Ta₀.₄O₁.₉ on monolayer WSe₂", "family": "amorphous insulators on monolayer channels", "design": {"channel": "WSe2", "host": "Al", "guest": "Ta", "share": 0.4, "nitrogen": 0}, "what": "one periodic stack of amorphous Al₀.₆Ta₀.₄O₁.₉ and monolayer WSe₂, with two interfaces", "formula": "Al26Ta18W12H8O88Se24", "method": "A stack is periodic, with one perfect trigonal prismatic sheet of 12 formula units between the two faces of a film of the insulator. The film was melted and quenched alone by the learned potential PET-MAD, with every mass set to 25 u, and four hydrogens on each face, which extra anions balance (two H₂O in an oxide). Restraints kept it within 21 Å, the anions apart, and each hydrogen on an anion near its face. That potential, with D3's dispersion, laid the sheet on the film and set the stack's height. Then r²SCAN+rVV10 relaxed its atoms for up to about eight steps at Γ, and r²SCAN at one other k-point lined up the sheet and the film's middle by the potentials at their atoms. The insulator's edges are medians over 6 cells of the glass alone, which PET-MAD quenched and r²SCAN relaxed. They are from PBE0 with 1/ε∞ of exact exchange, in one snapshot of PET-MAD's zero-point and 300 K vibrations. The sheet is cut from the 2H crystal, as r²SCAN+rVV10 relaxes that. Its edges are the free sheet's in HSE06, each moved as spin–orbit coupling moves r²SCAN's. The code is our DFT code, but for the crystal, the spin–orbit shifts and the glass's ε∞, which are VASP's.", "check_against_measurements": {"summary": "This method failed its check, against 20 barriers for holes by photoemission on MoS₂ and WS₂ of one or more layers. A change of insulator was 1.31 eV off (root mean square), where 0.5 was allowed and predicting no change gives 1.28. The values were 1.0 eV off, and the worst, one each of TiO₂ and ZnO, 2.5 eV. Three changes of channel on silica were 0.95 eV off, against 0.57. Six conduction edges by internal photoemission were from 0.4 eV too low to 1.4 eV too high. These figures are from before hydrogen was tethered to the anions in the melt. The channel's gap, which the barrier for electrons subtracts, is unchecked, as are the density, the permittivity and the bonds.", "properties": {}}, "caveats": ["The barriers rest on the dipoles of the film's faces, which the potential and the assumed amount of hydrogen set, and the standard errors leave that out. The potential feels no long-range field, and nothing keeps a film unpolarised. So a stack's barriers are for the film's middle, between faces whose own can differ by 2 eV. An insulator that is grown on a sheet may meet it quite differently, and its screening of the sheet's gap isn't included.", "A stack has a gap if r²SCAN gives it over 0.3 eV at its one k-point. The others are averaged in, and the mean is unsound if they are the majority.", "By our own rule, a cell is partly crystallised if its cations' strongest Bragg peak is over half a perfect crystal's. Glassy ones have 0.15 to 0.4 of it, and some lie between.", "The hybrid's gaps of these glasses can miss those of real films by about 2 eV either way. Silica's is 9.9 eV against a measured 8.9 (Afanas'ev and Stesmans, 2000).", "The quick quench leaves defects in some films, such as molecules of water, or silicon with under four anions."], "this_stack": {"electron_barrier_ev": 1.411, "hole_barrier_ev": 3.314, "r2scan_gap_at_one_k_point_ev": 2.284}, "mean_of_all_stacks": {"electron_barrier_ev": 0.874, "hole_barrier_ev": 3.851, "percent_with_a_gap": 100.0}, "partly_crystallised": false, "strongest_bragg_peak_of_the_cations": 0.223, "closest_pair_across_without_hydrogen": {"atoms": "Se–O", "angstrom": 3.0}, "hydrogens_on_no_anion": 0, "oxygens_with_two_or_more_hydrogens": 2, "quench_ps": 13.8, "structure_from_learned_potential": {"lattice_angstrom": [[11.424, 0.0, 0.0], [-5.712, 9.894, 0.0], [0.0, 0.0, 27.084]], "sites_fractional": [["W", 0.1539, 0.6469, 0.0662], ["Se", 0.8208, 0.3153, 0.0038], ["Se", 0.8202, 0.3147, 0.1267], ["W", 0.3197, 0.9811, 0.065], ["Se", 0.9885, 0.6481, 0.005], ["Se", 0.9865, 0.6491, 0.1268], ["W", 0.1526, 0.1474, 0.0644], ["Se", 0.8201, 0.815, 0.0035], ["Se", 0.8204, 0.8154, 0.1265], ["W", 0.3204, 0.4814, 0.0652], ["Se", 0.9862, 0.1483, 0.0034], ["Se", 0.9873, 0.1477, 0.1264], ["W", 0.4872, 0.8143, 0.0655], ["Se", 0.1538, 0.4815, 0.0041], ["Se", 0.1538, 0.4801, 0.127], ["W", 0.4877, 0.315, 0.0649], ["Se", 0.1539, 0.9808, 0.0031], ["Se", 0.1528, 0.9821, 0.1257], ["W", 0.6539, 0.6483, 0.0651], ["Se", 0.3208, 0.315, 0.0035], ["Se", 0.3199, 0.3133, 0.1255], ["W", 0.8201, 0.9816, 0.065], ["Se", 0.4872, 0.6482, 0.0038], ["Se", 0.487, 0.6476, 0.1267], ["W", 0.6539, 0.1485, 0.065], ["Se", 0.3193, 0.8122, 0.005], ["Se", 0.3208, 0.8151, 0.1268], ["W", 0.8199, 0.4811, 0.0655], ["Se", 0.4867, 0.1475, 0.0036], ["Se", 0.487, 0.1483, 0.1261], ["W", 0.9867, 0.8159, 0.065], ["Se", 0.6543, 0.4817, 0.0038], ["Se", 0.6535, 0.4817, 0.1266], ["W", 0.9871, 0.3146, 0.0654], ["Se", 0.6525, 0.981, 0.0037], ["Se", 0.6539, 0.982, 0.1265], ["Al", 0.5219, 0.37, 0.3872], ["O", 0.4372, 0.585, 0.5261], ["O", 0.0772, 0.8719, 0.299], ["Ta", 0.7708, 0.2844, 0.5944], ["O", 0.5327, 0.8059, 0.3188], ["O", 0.4961, 0.7835, 0.4472], ["O", 0.8836, 0.2879, 0.7841], ["O", 0.6649, 0.8408, 0.6743], ["Al", 0.065, 0.2291, 0.7586], ["Al", 0.7774, 0.1029, 0.775], ["O", 0.138, 0.9505, 0.699], ["O", 0.0261, 0.7727, 0.6334], ["Al", 0.853, 0.575, 0.3998], ["Al", 0.9157, 0.8287, 0.3198], ["O", 0.1379, 0.0413, 0.4929], ["O", 0.6411, 0.1327, 0.7933], ["O", 0.4065, 0.3314, 0.5799], ["O", 0.4727, 0.5775, 0.6294], ["Al", 0.5444, 0.9303, 0.5787], ["O", 0.5069, 0.9763, 0.5246], ["Ta", 0.5597, 0.879, 0.385], ["Al", 0.17, 0.5684, 0.481], ["O", 0.2828, 0.9902, 0.2204], ["O", 0.0929, 0.3216, 0.398], ["O", 0.9814, 0.8153, 0.5399], ["O", 0.6761, 0.6823, 0.4647], ["O", 0.3128, 0.295, 0.6779], ["O", 0.3297, 0.0043, 0.3271], ["O", 0.6702, 0.3685, 0.7509], ["Ta", 0.3637, 0.6467, 0.5859], ["O", 0.9022, 0.4531, 0.379], ["Ta", 0.4569, 0.049, 0.7721], ["O", 0.98, 0.992, 0.3482], ["O", 0.5544, 0.4754, 0.3321], ["O", 0.9179, 0.9537, 0.6209], ["Al", 0.3968, 0.0006, 0.4907], ["O", 0.2324, 0.5358, 0.6383], ["O", 0.7484, 0.9372, 0.3958], ["O", 0.396, 0.1312, 0.7269], ["O", 0.2236, 0.858, 0.4835], ["O", 0.1776, 0.0666, 0.5887], ["O", 0.8469, 0.6216, 0.8991], ["O", 0.4044, 0.6834, 0.7263], ["Ta", 0.3187, 0.6797, 0.3116], ["Ta", 0.2796, 0.91, 0.8569], ["O", 0.0171, 0.4241, 0.4669], ["O", 0.7529, 0.2372, 0.4507], ["O", 0.5269, 0.9764, 0.7133], ["Al", 0.7146, 0.4209, 0.6891], ["O", 0.3912, 0.0962, 0.8274], ["O", 0.0278, 0.7652, 0.7664], ["Ta", 0.4747, 0.6089, 0.4611], ["Al", 0.8983, 0.2641, 0.487], ["O", 0.3506, 0.7902, 0.3696], ["Al", 0.5801, 0.3801, 0.5756], ["O", 0.6659, 0.0705, 0.6146], ["O", 0.6899, 0.3231, 0.8665], ["Ta", 0.5805, 0.6423, 0.315], ["O", 0.2193, 0.1692, 0.3027], ["O", 0.3765, 0.9415, 0.9103], ["Al", 0.6606, 0.099, 0.6769], ["O", 0.0435, 0.1409, 0.7001], ["O", 0.8754, 0.8706, 0.7293], ["O", 0.2273, 0.299, 0.4988], ["O", 0.5919, 0.4101, 0.6447], ["O", 0.418, 0.9856, 0.4251], ["Ta", 0.8732, 0.9833, 0.6818], ["O", 0.6079, 0.2708, 0.3611], ["O", 0.8855, 0.5377, 0.8152], ["O", 0.3785, 0.1918, 0.3855], ["O", 0.8431, 0.7099, 0.3701], ["O", 0.1211, 0.9454, 0.8507], ["O", 0.7547, 0.6796, 0.6127], ["O", 0.1433, 0.8948, 0.4005], ["O", 0.1409, 0.6682, 0.7061], ["O", 0.8477, 0.4715, 0.5993], ["Al", 0.434, 0.4093, 0.6392], ["O", 0.8667, 0.1872, 0.3618], ["O", 0.7295, 0.2759, 0.6689], ["O", 0.2598, 0.7629, 0.2689], ["O", 0.6637, 0.4936, 0.532], ["O", 0.1465, 0.6453, 0.4267], ["O", 0.2229, 0.3409, 0.2395], ["O", 0.8604, 0.5821, 0.6883], ["Ta", 0.9609, 0.1106, 0.4008], ["O", 0.1405, 0.4044, 0.741], ["Ta", 0.7593, 0.2565, 0.3844], ["O", 0.2286, 0.6154, 0.5399], ["O", 0.8489, 0.7999, 0.8298], ["Al", 0.8669, 0.6266, 0.6239], ["Al", 0.2365, 0.3396, 0.4351], ["Ta", 0.0474, 0.8636, 0.4756], ["O", 0.7539, 0.7528, 0.2882], ["Al", 0.8309, 0.9032, 0.7882], ["Al", 0.5587, 0.836, 0.7246], ["O", 0.8786, 0.2592, 0.5503], ["Ta", 0.2292, 0.1333, 0.7141], ["O", 0.1667, 0.5392, 0.3383], ["O", 0.7959, 0.0979, 0.7074], ["Al", 0.0767, 0.4753, 0.3964], ["O", 0.3891, 0.8092, 0.6098], ["Al", 0.2337, 0.9041, 0.2755], ["O", 0.2786, 0.5238, 0.4458], ["Ta", 0.2261, 0.5692, 0.7054], ["O", 0.6138, 0.2483, 0.5664], ["O", 0.1535, 0.1575, 0.4077], ["O", 0.9213, 0.0875, 0.7924], ["Ta", 0.7724, 0.3576, 0.802], ["O", 0.4061, 0.5818, 0.2825], ["Al", 0.7331, 0.5672, 0.4794], ["Ta", 0.192, 0.0587, 0.356], ["O", 0.6834, 0.4677, 0.4222], ["Al", 0.2499, 0.8254, 0.4174], ["Al", 0.0441, 0.7561, 0.7], ["Al", 0.4618, 0.0962, 0.3709], ["Al", 0.7699, 0.7908, 0.4137], ["O", 0.6768, 0.9068, 0.7761], ["Al", 0.6384, 0.7263, 0.6214], ["O", 0.926, 0.9084, 0.4401], ["O", 0.5791, 0.7953, 0.5766], ["Al", 0.0342, 0.9054, 0.596], ["O", 0.4254, 0.4303, 0.4254], ["O", 0.9062, 0.6537, 0.4588], ["O", 0.1901, 0.1833, 0.7751], ["O", 0.92, 0.1337, 0.4644], ["O", 0.5898, 0.693, 0.3825], ["Ta", 0.2688, 0.1836, 0.5346], ["Ta", 0.9706, 0.7317, 0.829], ["O", 0.1188, 0.736, 0.8663], ["O", 0.3549, 0.8717, 0.7973], ["O", 0.397, 0.1511, 0.5061], ["O", 0.6044, 0.0581, 0.3652], ["H", 0.2575, 0.3354, 0.2075], ["H", 0.2172, 0.2274, 0.2758], ["H", 0.3409, 0.9709, 0.2006], ["H", 0.2921, 0.426, 0.254], ["H", 0.6104, 0.239, 0.8747], ["H", 0.9025, 0.6275, 0.9273], ["H", 0.1333, 0.0253, 0.8334], ["H", 0.7876, 0.5254, 0.8932]]}, "structure_after_r2scan": {"lattice_angstrom": [[11.424, 0.0, 0.0], [-5.712, 9.894, 0.0], [0.0, 0.0, 27.084]], "sites_fractional": [["W", 0.1409, 0.6051, 0.0648], ["Se", 0.8058, 0.2721, 0.0021], ["Se", 0.8054, 0.2714, 0.1256], ["W", 0.3047, 0.9379, 0.0636], ["Se", 0.9741, 0.6039, 0.0039], ["Se", 0.9718, 0.6053, 0.1255], ["W", 0.1378, 0.1035, 0.0632], ["Se", 0.8046, 0.7738, 0.003], ["Se", 0.8059, 0.7726, 0.1258], ["W", 0.3053, 0.4385, 0.0639], ["Se", 0.9713, 0.1052, 0.0021], ["Se", 0.9735, 0.1058, 0.1256], ["W", 0.4719, 0.7723, 0.0643], ["Se", 0.1396, 0.4391, 0.0024], ["Se", 0.1394, 0.4378, 0.126], ["W", 0.4735, 0.2729, 0.0633], ["Se", 0.1387, 0.9374, 0.0014], ["Se", 0.1378, 0.938, 0.1252], ["W", 0.6387, 0.6054, 0.0642], ["Se", 0.3056, 0.2719, 0.0019], ["Se", 0.3049, 0.2698, 0.1242], ["W", 0.8052, 0.9396, 0.0643], ["Se", 0.4721, 0.6058, 0.0025], ["Se", 0.4715, 0.605, 0.1259], ["W", 0.6396, 0.1052, 0.0635], ["Se", 0.3051, 0.7707, 0.0025], ["Se", 0.306, 0.7733, 0.1263], ["W", 0.8042, 0.4373, 0.0641], ["Se", 0.4723, 0.1052, 0.0019], ["Se", 0.4733, 0.1058, 0.1244], ["W", 0.9721, 0.7728, 0.0637], ["Se", 0.6399, 0.4402, 0.0019], ["Se", 0.6384, 0.4385, 0.1257], ["W", 0.9727, 0.2724, 0.0639], ["Se", 0.6383, 0.9379, 0.0022], ["Se", 0.6386, 0.9392, 0.1259], ["Al", 0.525, 0.382, 0.3876], ["O", 0.4417, 0.5957, 0.5275], ["O", 0.0827, 0.8868, 0.3014], ["Ta", 0.7712, 0.2928, 0.5942], ["O", 0.5368, 0.8194, 0.3198], ["O", 0.4962, 0.7925, 0.4482], ["O", 0.8734, 0.3063, 0.7891], ["O", 0.6704, 0.8511, 0.6745], ["Al", 0.0792, 0.2373, 0.7571], ["Al", 0.7847, 0.1253, 0.7744], ["O", 0.1436, 0.9518, 0.7004], ["O", 0.0298, 0.7799, 0.6328], ["Al", 0.8564, 0.5869, 0.3998], ["Al", 0.919, 0.8416, 0.3203], ["O", 0.1373, 0.0499, 0.4953], ["O", 0.6366, 0.1403, 0.7883], ["O", 0.409, 0.3421, 0.5802], ["O", 0.48, 0.5896, 0.6298], ["Al", 0.5491, 0.9409, 0.5788], ["O", 0.5109, 0.988, 0.5253], ["Ta", 0.5618, 0.8901, 0.3862], ["Al", 0.172, 0.5783, 0.4826], ["O", 0.2825, 0.0168, 0.2243], ["O", 0.0975, 0.3336, 0.3984], ["O", 0.9834, 0.8225, 0.5405], ["O", 0.6788, 0.6929, 0.4651], ["O", 0.3176, 0.3056, 0.678], ["O", 0.3331, 0.0157, 0.329], ["O", 0.6641, 0.3814, 0.7505], ["Ta", 0.3687, 0.6576, 0.5869], ["O", 0.9069, 0.4663, 0.3795], ["Ta", 0.4534, 0.0482, 0.7687], ["O", 0.9828, 0.0039, 0.3492], ["O", 0.5566, 0.4883, 0.3331], ["O", 0.9213, 0.9639, 0.621], ["Al", 0.4003, 0.0118, 0.4916], ["O", 0.2409, 0.5442, 0.6397], ["O", 0.7516, 0.9492, 0.3972], ["O", 0.4024, 0.1386, 0.7231], ["O", 0.2275, 0.8698, 0.4846], ["O", 0.1815, 0.0756, 0.5911], ["O", 0.885, 0.6772, 0.9059], ["O", 0.412, 0.6914, 0.727], ["Ta", 0.3223, 0.6936, 0.3116], ["Ta", 0.2799, 0.9008, 0.854], ["O", 0.0195, 0.4345, 0.4674], ["O", 0.7555, 0.249, 0.4505], ["O", 0.5285, 0.9803, 0.7106], ["Al", 0.7153, 0.4298, 0.6892], ["O", 0.3862, 0.0894, 0.825], ["O", 0.0185, 0.7608, 0.7647], ["Ta", 0.477, 0.6192, 0.4622], ["Al", 0.8997, 0.2742, 0.487], ["O", 0.3542, 0.8025, 0.3701], ["Al", 0.5821, 0.3897, 0.5755], ["O", 0.6711, 0.0807, 0.6146], ["O", 0.6506, 0.3088, 0.8642], ["Ta", 0.5846, 0.656, 0.3157], ["O", 0.2246, 0.1823, 0.3053], ["O", 0.3757, 0.9236, 0.9069], ["Al", 0.6635, 0.1096, 0.6769], ["O", 0.0514, 0.1508, 0.6982], ["O", 0.8836, 0.8891, 0.7297], ["O", 0.2293, 0.3082, 0.4999], ["O", 0.5955, 0.4214, 0.644], ["O", 0.4226, 0.9967, 0.4262], ["Ta", 0.8763, 0.9967, 0.6815], ["O", 0.6102, 0.2822, 0.3611], ["O", 0.8563, 0.5472, 0.8221], ["O", 0.382, 0.2029, 0.3874], ["O", 0.8454, 0.722, 0.3706], ["O", 0.1247, 0.9447, 0.8507], ["O", 0.7602, 0.6912, 0.6123], ["O", 0.1458, 0.9045, 0.4021], ["O", 0.1457, 0.6737, 0.706], ["O", 0.8485, 0.4802, 0.5979], ["Al", 0.4379, 0.4205, 0.6394], ["O", 0.8709, 0.2001, 0.3624], ["O", 0.7276, 0.285, 0.6685], ["O", 0.2632, 0.7777, 0.2694], ["O", 0.6644, 0.5022, 0.5315], ["O", 0.1522, 0.6573, 0.4282], ["O", 0.2673, 0.3475, 0.236], ["O", 0.8634, 0.5889, 0.6871], ["Ta", 0.9646, 0.1231, 0.4013], ["O", 0.1464, 0.411, 0.7421], ["Ta", 0.7627, 0.2688, 0.3842], ["O", 0.2311, 0.6242, 0.5416], ["O", 0.8533, 0.8178, 0.8296], ["Al", 0.87, 0.6349, 0.623], ["Al", 0.2397, 0.3495, 0.4361], ["Ta", 0.05, 0.8729, 0.4763], ["O", 0.7581, 0.7671, 0.2887], ["Al", 0.8383, 0.9232, 0.7884], ["Al", 0.5647, 0.8459, 0.725], ["O", 0.8798, 0.2677, 0.5503], ["Ta", 0.2341, 0.1372, 0.7109], ["O", 0.1719, 0.5537, 0.3396], ["O", 0.8034, 0.1162, 0.7068], ["Al", 0.0813, 0.4878, 0.3972], ["O", 0.3935, 0.8206, 0.61], ["Al", 0.2386, 0.9193, 0.2763], ["O", 0.2805, 0.5325, 0.4482], ["Ta", 0.2331, 0.577, 0.7068], ["O", 0.6144, 0.257, 0.5661], ["O", 0.1561, 0.1676, 0.4094], ["O", 0.9303, 0.1091, 0.7906], ["Ta", 0.7532, 0.3659, 0.8049], ["O", 0.4117, 0.5964, 0.2832], ["Al", 0.7358, 0.5779, 0.4795], ["Ta", 0.1948, 0.0688, 0.3572], ["O", 0.687, 0.4796, 0.4222], ["Al", 0.2542, 0.8366, 0.4183], ["Al", 0.0466, 0.7589, 0.6992], ["Al", 0.466, 0.1082, 0.3722], ["Al", 0.7725, 0.8031, 0.4145], ["O", 0.6847, 0.9255, 0.7754], ["Al", 0.6446, 0.7382, 0.6214], ["O", 0.9291, 0.9184, 0.441], ["O", 0.5839, 0.8065, 0.577], ["Al", 0.0366, 0.9136, 0.5963], ["O", 0.4281, 0.4412, 0.426], ["O", 0.9087, 0.6638, 0.4591], ["O", 0.1984, 0.1842, 0.7728], ["O", 0.9218, 0.144, 0.4648], ["O", 0.5921, 0.7064, 0.3835], ["Ta", 0.2695, 0.1922, 0.5359], ["Ta", 0.9688, 0.7416, 0.8284], ["O", 0.1167, 0.7299, 0.8606], ["O", 0.3575, 0.8692, 0.7937], ["O", 0.3974, 0.1606, 0.5069], ["O", 0.6088, 0.07, 0.366], ["H", 0.3183, 0.3401, 0.209], ["H", 0.2377, 0.2395, 0.2752], ["H", 0.3718, 0.0568, 0.2099], ["H", 0.3227, 0.4366, 0.2509], ["H", 0.5632, 0.2279, 0.8671], ["H", 0.9302, 0.633, 0.9207], ["H", 0.1413, 0.0286, 0.8357], ["H", 0.7896, 0.614, 0.9091]]}, "definitions": "The barrier for holes is the channel's valence edge less the insulator's, and that for electrons is the insulator's conduction edge less the channel's. By our own rule, the glass's valence edge passes over one filled level for every 20 anions, which in oxides usually puts it 0.2 to 0.7 eV under the highest, and with nitrogen can put it further. Its conduction edge passes over up to as many empty levels that are spread over fewer than ten atoms.", "run_times": ["r²SCAN and HSE06 on the channel in our DFT code, 2 runs (3 to 12 atoms): 24 to 45 s each on 16 vCPUs (AMD EPYC, Intel Xeon).", "melt, quench and vibrations of the glass with PET-MAD, 6 runs (110 atoms): 2,132 to 2,252 s each on 4 vCPUs (AMD EPYC).", "r²SCAN relaxation of the glass in our DFT code, 6 runs (110 atoms): 205 to 323 s each on 16 vCPUs (AMD EPYC, Intel Xeon).", "levels of the glass in our DFT code, once with HSE06 and twice with dielectric-dependent PBE0, 6 runs (110 atoms): 183 to 778 s each on 16 vCPUs (AMD EPYC, Intel Xeon).", "melt and quench of the film with PET-MAD, 16 runs (140 atoms): 968 to 2,696 s each on 4 vCPUs (AMD EPYC, Intel Xeon).", "relaxation of the sheet on the film with PET-MAD and D3, 16 runs (176 atoms): 265 to 704 s each on 4 vCPUs (AMD EPYC, Intel Xeon).", "r²SCAN+rVV10 relaxation of the stack in our DFT code, 16 runs (176 atoms): 73 to 151 s each on 16 vCPUs (AMD EPYC, Intel Xeon)."]}